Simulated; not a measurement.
{"formula": "Cs3Fe2Br8", "space_group": "C2/m", "property": "magnetic ground state among collinear orders", "method": {"name": "r²SCAN+U+rVV10 (U = 2.5 eV on Fe)", "program": "dft", "known_error": "On oxides and halides with a U in our tests, it told rightly whether a magnet has a net moment or is an antiferromagnet in 158 of 184, missed measured ordered moments by 0.3 μB on average, and gave an order to 10 of 11 that really have none. Its competing phases and elements may have used any of our builds. Put on one zero, their energies agreed within 0.13 meV per atom in nine of ten, but about one magnetic run in fifty ended in another state."}, "notes": ["The moments are spins alone, and a site's is that within a sphere whose radius is about 0.4 of its atom's shortest bond.", "A label such as Br2 counts that element's sites, in the structure's order.", "With a U, an order of the d orbitals can distort a crystal far more than it really does."], "caution": "Some of these results are doubtful; see the notes after them.", "structure": {"cell": {"a": 13.132, "b": 7.519, "c": 10.633, "beta": 113.2}, "sites": [["Cs", "2a", 0, 0, 0], ["Cs", "4i", 0.2077, 0, 0.6228], ["Fe", "4i", 0.4096, 0, 0.2256], ["Br", "4i", 0.264, 0, 0.3079], ["Br", "4i", 0.33, 0, 0.9811], ["Br", "8j", 0.0241, 0.2449, 0.3157]], "relaxed_in": "r²SCAN+U+rVV10 (U = 2.5 eV on Fe)", "starting_structure": "a calculated one from the Alexandria database"}, "values": {"magnetic_order": "antiferromagnetic", "kind_of_order_is_decided_in_this_method": false, "net_moment_μB_per_formula_unit": 0.0, "site_moments_μB": {"Fe": [3.74, -3.74], "Br2": [0.08, -0.08], "Br3": [0.08, -0.08], "Br1": [0.08, -0.08]}, "list_of_orders": [{"order": "the ground state's order (spins opposed in none of the Fe–Fe pairs at 5.36 Å, none at 6.13 Å and half at 6.24 Å)", "energy_meV_per_magnetic_atom": -1.7}, {"order": "spins opposed in none of the Fe–Fe pairs at 5.36 Å, all at 6.13 Å and half at 6.24 Å", "energy_meV_per_magnetic_atom": -0.9}, {"order": "spins opposed in none of the Fe–Fe pairs at 5.36 Å, none at 6.13 Å and all at 6.24 Å", "energy_meV_per_magnetic_atom": -0.6}, {"order": "parallel spins", "energy_meV_per_magnetic_atom": 0}, {"order": "spins opposed in all of the Fe–Fe pairs at 5.36 Å, none at 6.13 Å and half at 6.24 Å", "energy_meV_per_magnetic_atom": 4.6}]}, "ground_state": {"method": "r²SCAN+U+rVV10", "program": "dft", "energy_above_hull_meV_per_atom": 49}, "notes_on_the_results": {"notes": ["By their coarse meshes of k-points, the list's energies can be several meV off.", "The crystal's relaxation began in space group R-3m with 13 atoms in the primitive cell, and didn't keep that symmetry.", "Another structure of this formula, one from Alexandria in space group R3m, lies 7 meV per atom below the crystal.", "The magnetic order is undecided, since the lowest states are too close to rank with confidence. One of them has a net moment of 9.0 μB per formula unit, and the values are for another. Spins are parallel out to 6.13 Å, and opposed in half of the Fe–Fe pairs at 6.24 Å and in all at 7.52 Å. The spins form (1 −1 0) layers 1.1 to 5.2 Å apart, two up and two down.", "This is the lowest state found from 13 collinear starts. The list's distances and energies, per Fe, are from rougher runs with fewer k-points, on the structure relaxed from parallel spins. With the full k-points, and relaxed only where that promised a gain, this state lies 1.6 meV per Fe below parallel spins. Relaxing this order promised next to no gain, so its structure is the one to which the parallel start relaxed. The list leaves out further states, from +0.2 up.", "The electrons with a U may settle in several states, and this is the lowest that a search found in this cell. The orbitals with a U have less symmetry than the starting structure, and the atoms were free to follow. A run that starts from free atoms' orbitals, with high parallel spins, ends instead in another metallic state. That lies 32 meV per atom above the lowest state that a search of the orbitals finds, with both on a starting guess that a learned potential had relaxed and DFT hadn't.", "The ground state's Fermi level lies less than 0.1 eV above a gap of about 1.1 eV, with 2 electrons between them for every 26 atoms, and less than 0.1 eV below a gap of about 1.6 eV, with 2 holes between them for every 26 atoms.", "The crystal comes out as a metal with its U, which suits insulators: a U favours moments, and an order of charges or orbitals that would open a gap can be missed."]}}